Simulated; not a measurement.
{"formula": "GeO2", "space_group": "P4_2/mnm", "property": "a dopant's or impurity's charge states, levels and formation energy", "of": {"defect": "interstitial As"}, "series": ["Guests between the atoms in GeO2 (P4_2/mnm)", "As between the atoms in different crystals"], "results": {"r²SCAN": {"method": {"name": "r²SCAN supercell at one k-point, searched from several starting structures in PBEsol, corrected for its size, and set against HSE06's band edges, with the energies of the states that are stable or nearly so from a larger supercell of 234 atoms", "program": "VASP 6.6.1 for the supercells and the alignment of the band edges, and our DFT code for the host's permittivities, gap in HSE06 and competing phases, with our own scripts for the search, the relaxations and the size correction", "known_error": "As it's run here, against 10 measured levels of interstitials (all in Si or Ge), this method was 0.08 eV off on average, or 7% of the gap (18% at worst), where guessing mid-gap is 27% off. Any that it didn't find in the gap (2) count as at its edge. That passed our mark. The tests of the method as it's run here weren't blind: the calculation, and our rules for which values count, were refined after results on those cases had been seen, though nothing was fitted to them. Formation energies were checked only for 8 interstitial 3d metals in Si, and were 0.43 eV (16%) from measured ones on average, and mostly too low.", "formation_energies": "They are VASP's, all lowered by 0.51 eV, which is our DFT code's difference from it on single points at a charge of +3, each with its own elements. That is because VASP's PAW files here are lighter. The codes' difference can change with the guest's valence and bonds, so at another charge most of that shift may not apply."}, "values": {"host_band_gap_in_HSE06_eV": 3.76, "stable_charges": [5, 3, 1, 0], "further_charges_may_be_stable": true, "transition_levels": [{"charges": "+5/+3", "above_valence_band_eV": 1.72, "below_conduction_band_eV": 2.03}, {"charges": "+3/+1", "above_valence_band_eV": 2.99, "below_conduction_band_eV": 0.77}, {"charges": "+1/0", "rests_on": "a hydrogen-like model with r²SCAN's band mass", "above_valence_band_eV": 3.73, "below_conduction_band_eV": 0.02, "kind": "shallow donor"}], "formation_energy_with_fermi_level_at_valence_band_top_eV": {"+5": -4.27, "+4": -1.79, "+3": -0.82, "+2": 2.24, "+1": 5.16, "0": 8.89}, "formation_energy_with_fermi_level_in_mid_gap_eV": 4.81, "growth_for_these_energies": {"favours_the_defect": "most", "chemical_potentials_from_elements_at_0_K_eV": {"As": 0.0}, "in_equilibrium_with": ["elemental As"]}, "capture_of_a_carrier": {"charge_before": 1, "captures": "hole", "zero_phonon_line_eV": 2.92, "relaxation_energy_eV": 1.32, "mean_phonon_energy_meV": 59, "huang_rhys_factor": 22.5, "classical_barrier_to_nonradiative_capture_eV": 0.48, "emission_peak_if_radiative_eV": 1.59, "emission_width_at_300_K_eV": 0.73}}, "bader_charges": {"method": "Bader's partition of r²SCAN's density in our DFT code, on VASP's structures and spins, in units of e. They are usually much smaller than formal charges.", "by_the_cell's_charge": {"+5": {"guest": 2.95, "nearest_neighbours": [{"element": "O", "count": 6, "mean_charge": -1.25, "in_the_perfect_crystal": -1.3}]}, "+3": {"guest": 1.99, "nearest_neighbours": [{"element": "O", "count": 4, "mean_charge": -1.26, "in_the_perfect_crystal": -1.3}]}, "+1": {"guest": 1.15, "nearest_neighbours": [{"element": "Ge", "count": 1, "mean_charge": 2.02, "in_the_perfect_crystal": 2.61}, {"element": "O", "count": 3, "mean_charge": -1.27, "in_the_perfect_crystal": -1.3}]}}}, "second_code": {"method": "Our DFT code repeated the stable states in r²SCAN as single points on VASP's structures and spins, with its own PAW files and its own energies of the elements. It then searched each for a lower electronic state, with the spin free and the atoms held. The structures, the band edges, any change in a larger supercell and any hydrogen-like estimate are taken from the first calculation, so those aren't checked.", "levels_above_valence_band": {"(+5/+3)": {"VASP_eV": 1.72, "dft_eV": 1.76, "difference_as_percent_of_the_gap": 1.1}, "(+3/+1)": {"VASP_eV": 2.99, "dft_eV": 3.04, "difference_as_percent_of_the_gap": 1.3}}, "formation_energy_from_the_elements_in_mid_gap": {"dft_eV": 4.81, "difference_as_percent": -9.6}, "search_by_charge": {"+5": "It found no state more than 0.05 eV lower.", "+3": "It found no state more than 0.05 eV lower.", "+1": "It found no state more than 0.05 eV lower."}}, "g0w0": {"method": "Our DFT code ran G₀W₀ from r²SCAN, without spin–orbit coupling, on the host's own cell, with a k-mesh of 5×3×3, and on the defect's closed shells, with the supercell's 96 sites and one k-point. A closed shell's quasiparticle gives the level with the atoms held, and our own code corrects that for the cell's size, taking its charge as a point. VASP's energy of the relaxation that follows is added where an electron leaves, and subtracted where one arrives. A level that takes several electrons at once is the mean of its steps. These levels weren't converged in the cell's size or checked against measurements, and a d or f level can depend strongly on the functional from which G₀W₀ starts.", "host's_gap_eV": 4.47, "levels": {"(+5/+3)": {"r²SCAN's_level_as_percent_of_HSE06's_gap": 46, "G₀W₀'s_level_above_its_valence_band_eV": 1.93, "as_percent_of_its_gap": 43, "steps": [{"from_charge": 5, "to_charge": 4, "G₀W₀'s_level_with_the_atoms_held_eV": 3.84, "r²SCAN's_relaxation_energy_eV": 0.99, "change_in_a_larger_supercell_eV": 0.11}, {"from_charge": 3, "to_charge": 4, "G₀W₀'s_level_with_the_atoms_held_eV": -0.32, "r²SCAN's_relaxation_energy_eV": 1.57, "change_in_a_larger_supercell_eV": -0.35}]}}}}, "HSE06": {"method": {"name": "HSE06 supercell at one k-point, with the atoms relaxed from where r²SCAN left them after a search in PBEsol, and corrected for its size, with r²SCAN's changes of energy in a larger supercell of 234 atoms", "program": "Our DFT code, after the semilocal runs in VASP 6.6.1, with our own scripts for the search, the relaxations and the size correction", "known_error": "As it's run here, against 9 measured levels of interstitials (all in Si or Ge), this method was 0.13 eV off on average, or 12% of the gap (28% at worst), where guessing mid-gap is 26% off. Any that it didn't find in the gap (2) count as at its edge. That missed our pass mark, since it lacked over a fifth of the levels. It gave no value for 1 more. The tests of the method as it's run here weren't blind: the calculation, and our rules for which values count, were refined after results on those cases had been seen, though nothing was fitted to them."}, "values": {"host_band_gap_eV": 3.78, "stable_charges": [5, 3, 1, 0], "transition_levels": [{"charges": "+5/+3", "above_valence_band_eV": 1.81, "below_conduction_band_eV": 1.97}, {"charges": "+3/+1", "above_valence_band_eV": 3.08, "below_conduction_band_eV": 0.7}, {"charges": "+1/0", "rests_on": "a hydrogen-like model with r²SCAN's band mass", "above_valence_band_eV": 3.75, "below_conduction_band_eV": 0.02, "kind": "shallow donor"}]}, "second_code": {"method": "For a random sample, VASP repeated this study in HSE06 with its own PAW files, from the same structures of r²SCAN's, which it relaxed. It shares the host's gap, the step from the supercell's k-point to the valence-band top, the permittivity and r²SCAN's changes in a larger supercell. It tried only the spins that r²SCAN had, and made no search for a lower state.", "levels_above_valence_band": {"(+5/+3)": {"dft_eV": 1.81, "VASP_eV": 1.76, "difference_as_percent_of_the_gap": -1.2}, "(+3/+1)": {"dft_eV": 3.08, "VASP_eV": 3.01, "difference_as_percent_of_the_gap": -1.9}}, "formation_energy_from_the_elements_in_mid_gap": {"dft_eV": 4.65, "VASP_eV": 5.13, "difference_as_percent": 10.4}}}, "DD-RSH-CAM": {"method": {"name": "DD-RSH-CAM supercell at one k-point, with the atoms relaxed from where r²SCAN left them after a search in PBEsol, and corrected for its size, with r²SCAN's changes of energy in a larger supercell of 234 atoms", "program": "Our DFT code, after the semilocal runs in VASP 6.6.1, with our own scripts for the search, the relaxations and the size correction", "known_error": "As it's run here, against 9 measured levels of interstitials (all in Si or Ge), this method was 0.23 eV off on average, or 20% of the gap (54% at worst), and mostly too high, where guessing mid-gap is 26% off. Any that it didn't find in the gap (2) count as at its edge. That missed our pass mark, since it lacked over a fifth of the levels. It gave no value for 1 more. The tests of the method as it's run here weren't blind: the calculation, and our rules for which values count, were refined after results on those cases had been seen, though nothing was fitted to them."}, "values": {"host_band_gap_eV": 5.19, "stable_charges": [5, 3, 1, 0], "transition_levels": [{"charges": "+5/+3", "above_valence_band_eV": 2.79, "below_conduction_band_eV": 2.4}, {"charges": "+3/+1", "above_valence_band_eV": 4.25, "below_conduction_band_eV": 0.95}, {"charges": "+1/0", "rests_on": "a hydrogen-like model with r²SCAN's band mass", "above_valence_band_eV": 5.17, "below_conduction_band_eV": 0.02, "kind": "shallow donor"}]}, "second_code": {"method": "For a random sample, VASP repeated this study in DD-RSH-CAM with its own PAW files, from the same structures of r²SCAN's, which it relaxed. It shares the host's gap, the step from the supercell's k-point to the valence-band top, the permittivity and r²SCAN's changes in a larger supercell. It tried only the spins that r²SCAN had, and made no search for a lower state.", "levels_above_valence_band": {"(+5/+3)": {"dft_eV": 2.79, "VASP_eV": 2.71, "difference_as_percent_of_the_gap": -1.5}, "(+3/+1)": {"dft_eV": 4.25, "VASP_eV": 4.17, "difference_as_percent_of_the_gap": -1.6}}}}}, "formation_energy_from_the_elements_in_mid_gap": {"about": "The guest comes from its element at 0 K, and any atom that it replaces returns to its own, so no compound limits their chemical potentials. The Fermi level is in the middle of HSE06's gap, and each method has its own lowest charge there. The elements have r²SCAN's structures and magnetic orders in each method, but for weak moments and moves worth under 0.05 eV, and any change that r²SCAN found in a larger supercell is added in each. Unless it's noted otherwise, the r²SCAN and rev-vdW-DF2 values are VASP's, shifted by our DFT code's difference from it on single points in r²SCAN. The HSE06 value comes from the same code and supercells as its levels, with no dispersion forces. The rev-vdW-DF2 value comes from single points in VASP on r²SCAN's structures and spins, at each charge within 0.5 eV of the lowest in r²SCAN. HSE06's and rev-vdW-DF2's formation energies haven't been checked against measurements. The charge in mid-gap is +3 in r²SCAN, +3 in HSE06, +5 in rev-vdW-DF2. The shift of VASP's values is 0.51 eV downwards.", "r²SCAN": {"program": "VASP, shifted towards our DFT code", "charge": 3, "energy_eV": 4.81}, "HSE06": {"program": "our DFT code", "charge": 3, "energy_eV": 4.65, "by_charge_with_fermi_level_at_valence_band_top_eV": {"+5": -4.63, "+3": -1.02, "+1": 5.14}}, "rev-vdW-DF2": {"program": "VASP, shifted towards our DFT code", "charge": 5, "energy_eV": 4.93}, "agreement": {"on_the_sign": "they agree", "spread_eV": 0.28, "spread_as_percent_of_the_mean_size": 6}}, "explaining_quantities": {"about": "These are for the first supercell, and the charges that came out stable, except those whose energy is only an estimate. Each functional relaxes from the last one's structure, and stops once it's predicted to gain under 8 meV more (16 in r²SCAN, after its first step), so distances may be a few hundredths of an Å off its own minimum, or still the last one's. One k-point can split bonds that should be equal, by as much as 6% for a soft centre in a narrow gap, and so a splitting of that size doesn't show a real distortion. A guest's move off its site may be false too. Orbitals are Kohn–Sham ones at the supercell's one k-point, which misses the band edges, and count from that functional's own valence-band top with no correction for the cell's charge, so they aren't transition levels. The nearest atoms needn't all be bonded.", "host_band_edges_on_r²SCAN's_structure_with_the_mean_potentials_aligned": {"r²SCAN": {"valence_band_top_eV": 0.0, "conduction_band_bottom_eV": 2.48}, "HSE06": {"valence_band_top_eV": -0.94, "conduction_band_bottom_eV": 2.82}}, "host_static_permittivity_in_r²SCAN_principal_values": [10.5, 14.3, 14.3], "r²SCAN": {"moments_and_shares": "within VASP's atomic spheres", "by_charge": {"+5": {"nearest_atoms_Å": {"O": [1.76, 1.77, 1.83, 1.85, 1.89, 1.93]}, "largest_move_of_a_host_atom_Å": 2.6, "the_cell's_moment_μB": 0, "highest_filled_orbital": {"eV": -0.22, "percent_on_the_guest": 0}, "lowest_empty_orbital": {"eV": 3.14, "percent_on_the_guest": 12}}, "+3": {"nearest_atoms_Å": {"O": [1.74, 1.78, 1.79, 2.0]}, "largest_move_of_a_host_atom_Å": 1.27, "the_cell's_moment_μB": 0, "highest_filled_orbital": {"eV": 0.29, "percent_on_the_guest": 20}, "lowest_empty_orbital": {"eV": 3.51, "percent_on_the_guest": 2}}, "+1": {"nearest_atoms_Å": {"O": [1.88, 1.94, 1.95], "Ge": [2.26]}, "largest_move_of_a_host_atom_Å": 0.99, "the_cell's_moment_μB": 0, "highest_filled_orbital": {"eV": 1.83, "percent_on_the_guest": 36}, "lowest_empty_orbital": {"eV": 3.58, "percent_on_the_guest": 1}}}}, "HSE06": {"moments_and_shares": "Hirshfeld's and Voronoi's, in our DFT code", "by_charge": {"+5": {"nearest_atoms_Å": {"O": [1.76, 1.78, 1.83, 1.83, 1.88, 1.93]}, "largest_move_of_a_host_atom_Å": 2.61, "the_cell's_moment_μB": 0, "highest_filled_orbital": {"eV": -0.21, "percent_on_the_guest": 0}, "lowest_empty_orbital": {"eV": 4.55, "percent_on_the_guest": 8}}, "+3": {"nearest_atoms_Å": {"O": [1.73, 1.78, 1.78, 1.98]}, "largest_move_of_a_host_atom_Å": 1.26, "the_cell's_moment_μB": 0, "highest_filled_orbital": {"eV": 0.7, "percent_on_the_guest": 22}, "lowest_empty_orbital": {"eV": 4.86, "percent_on_the_guest": 1}}, "+1": {"nearest_atoms_Å": {"O": [1.88, 1.94, 1.94], "Ge": [2.25]}, "largest_move_of_a_host_atom_Å": 0.99, "the_cell's_moment_μB": 0, "highest_filled_orbital": {"eV": 2.27, "percent_on_the_guest": 37}, "lowest_empty_orbital": {"eV": 4.92, "percent_on_the_guest": 1}}}}, "DD-RSH-CAM": {"moments_and_shares": "Hirshfeld's and Voronoi's, in our DFT code", "by_charge": {"+5": {"nearest_atoms_Å": {"O": [1.76, 1.77, 1.82, 1.83, 1.88, 1.92]}, "largest_move_of_a_host_atom_Å": 2.6, "the_cell's_moment_μB": 0, "highest_filled_orbital": {"eV": -0.21, "percent_on_the_guest": 0}, "lowest_empty_orbital": {"eV": 6.11, "percent_on_the_guest": 6}}, "+3": {"nearest_atoms_Å": {"O": [1.72, 1.77, 1.77, 1.95]}, "largest_move_of_a_host_atom_Å": 1.24, "the_cell's_moment_μB": 0, "highest_filled_orbital": {"eV": 1.07, "percent_on_the_guest": 23}, "lowest_empty_orbital": {"eV": 6.38, "percent_on_the_guest": 1}}, "+1": {"nearest_atoms_Å": {"O": [1.86, 1.94, 1.94], "Ge": [2.25]}, "largest_move_of_a_host_atom_Å": 1.03, "the_cell's_moment_μB": 0, "highest_filled_orbital": {"eV": 2.83, "percent_on_the_guest": 39}, "lowest_empty_orbital": {"eV": 6.45, "percent_on_the_guest": 1}}}}}, "structure": {"host": {"relaxed_in": "r²SCAN", "relaxed_by": "our DFT code", "cell": {"a": 4.412, "c": 2.87}, "sites": [["Ge", "2a", 0, 0, 0], ["O", "4f", 0.3061, 0.3061, 0]], "starting_structure": "a measured one from the Crystallography Open Database"}, "defect_in_r²SCAN": {"supercell_vectors_Å": [[0.0, 8.823, -5.74], [8.823, 0.0, -5.74], [-8.823, 0.0, -5.74]], "the_16_nearest_atoms_from_the_guest_by_charge_Å": {"+5": [["O", -0.7, 0.89, -1.35], ["O", -1.22, -1.29, 0.05], ["O", -0.73, 0.84, 1.44], ["O", 0.91, -0.88, -1.34], ["O", 1.47, 1.19, 0.08], ["O", 0.92, -0.87, 1.46], ["Ge", 2.27, 0.38, 1.52], ["Ge", 0.13, 0.03, -2.83], ["Ge", -0.01, 0.0, 3.01], ["O", -2.91, 1.33, 0.05], ["O", 3.09, -1.17, 0.18], ["O", -1.23, -1.29, -2.81], ["O", -1.24, 3.09, 0.08], ["Ge", -2.07, -2.2, -1.42], ["Ge", -2.07, 2.25, -1.36], ["Ge", -2.05, -2.18, 1.51]], "+3": [["O", -1.67, -0.5, 0.0], ["O", 0.65, -0.02, -1.66], ["O", 0.65, -0.01, 1.66], ["O", 0.88, -1.8, 0.0], ["Ge", -0.5, 2.24, 0.0], ["O", 1.24, 2.42, 0.0], ["O", 2.75, -0.35, 0.0], ["O", -1.23, 1.91, -1.6], ["O", -1.23, 1.91, 1.6], ["Ge", 2.06, -1.27, -1.52], ["Ge", 2.06, -1.27, 1.52], ["Ge", -0.28, 1.0, -2.95], ["Ge", -0.28, 1.0, 2.95], ["O", -1.14, -2.56, -1.45], ["O", -1.14, -2.56, 1.45], ["Ge", -2.55, -1.27, -1.48]], "+1": [["O", 1.88, 0.03, 0.0], ["O", -0.92, 0.4, 1.66], ["O", -0.93, 0.41, -1.66], ["Ge", 0.34, 2.23, 0.0], ["O", -1.47, -2.0, 0.0], ["O", 0.94, -2.23, 1.41], ["O", 0.94, -2.23, -1.41], ["Ge", -2.19, -0.99, -1.48], ["Ge", -2.19, -1.0, 1.48], ["O", -2.95, -0.09, 0.0], ["O", 1.02, 2.27, -1.66], ["O", 1.02, 2.27, 1.66], ["Ge", 2.43, -0.97, -1.46], ["Ge", 2.43, -0.97, 1.46], ["O", -1.34, 2.75, 0.0], ["Ge", 0.08, -3.15, 0.0]]}}}, "notes": {"on all the methods": ["Charges from +5 to −3 were calculated, in a supercell of 96 atoms whose images lie 10.5 Å apart. There, at one mean-value k-point, away from Γ, VASP relaxed 112 defect structures with PBEsol, and then, with r²SCAN, the best at each charge that the defect held. A relaxation stops, often at its first step in the second functional, once it is predicted to gain under 4 meV more in the first or 8 meV in the second (16 after its first step), and that gain is counted. One that runs out of steps may have up to 50 meV left. The size correction (after Kumagai and Oba) uses a static permittivity of 10.5 to 14.3 by axis. Of the structures in PBEsol, 60 began from random places, at charges of +5, +4, +3, +2 and +1. Where PBEsol left other forms near the best there, the lowest few were relaxed in r²SCAN too. Last, ten in PBEsol began from the best structure of a nearby charge. That stage, with its finds carried to nearby charges, lowered the first supercell's own state by 0.73 eV at +5 and 0.20 eV at +3.", "Only its likeliest places and some random ones were calculated, so a lower one may have been missed.", "A guest that takes a host atom's site, and leaves that atom between the others, can count as this defect too, but the search often misses such forms. The values aren't compared with those of the two as separate defects, which may cost less.", "At a charge of +5 it has in effect taken one Ge's site in the first supercell, so the atom without a site is the host's.", "Only the nearest neighbours are listed, so longer bonds may be left out.", "Every value leaves out spin–orbit coupling, which in r²SCAN hardly changes the host's gap.", "The host was relaxed with its symmetry kept. On a coarser k-mesh that both codes took, VASP's gap with the supercell's PAW files differs from our DFT code's in HSE06 by −0.042 eV (−1.1%), and in DD-RSH-CAM by −0.134 eV (−2.6%). The conduction-band bottom is set by our DFT code's gap, so depths below it from VASP's cells would change by as much against VASP's own.", "DD-RSH-CAM's share of exact exchange comes from the electronic permittivity in r²SCAN, and wasn't made self-consistent. Fitted to the screening in the random-phase approximation on r²SCAN's bands, its inverse range is 1.53 Å⁻¹.", "The search can still miss a lower structure. In 91 settled defects of a random sample, twelve further random starting structures at each charge that they held lowered the least energy at some Fermi level by over 0.1 eV in 11, in r²SCAN's first supercell. The median of those falls was 0.4 eV (17% of the gap), and the largest 1.9 eV. Counting unstable charges too, 27 of 424 states fell by over 0.1 eV. This record's values include no such further random structures.", "At a charge of +3, the stage with random starts replaced the search's earlier state, for a gain of under 0.5 eV. That earlier state didn't go on to any larger supercell or hybrid, where it could be the lower. ", "To scale any error here, 0.1 eV is 2.7% of this crystal's gap in HSE06. The tests and other runs of ours that the methods' notes cite mostly used earlier builds of the programs."], "on r²SCAN": ["Aligned by the mean electrostatic potential, HSE06's valence-band top lies 0.94 eV below r²SCAN's, and its conduction-band bottom 0.34 eV above r²SCAN's, whose gap is 2.48 eV with the supercell's settings. Unless it is said below, a deep level stays put while those edges move, so its depth changes by that edge's shift.", "With r²SCAN, VASP also relaxed the states that are stable or nearly so in a larger supercell, of 234 atoms whose images lie 13.5 Å apart, and corrected them likewise. That changed their energies by +0.11 eV at +5, +0.22 eV at +4, −0.13 eV at +3, −0.26 eV at +2 and −0.31 eV at +1. The results include those changes, while the structures and the relaxation that follows a capture are the first cell's. Any other charge takes the change of the nearest one that was repeated. Counting from the valence-band top, the first cell alone gave (+5/+3) at 1.84 eV; (+3/+1) at 3.08 eV; (+1/0) shallow, about 0.022 eV from the conduction-band bottom by a hydrogen-like model. A still larger cell might move (+5/+3) and the formation energy by up to as much again, either way.", "The level (+5/+3) takes more than one electron at once (negative U), and there the charge +4 lies 0.75 eV higher. The level (+3/+1) takes more than one electron at once, but there the charge +2 lies 0.07 eV higher, so near that a negative U isn't shown. The level (+1/0) is shallow: no deeper state of its electron was found by a search that began in PBEsol, and a hydrogen-like model with a calculated band mass of 0.27 free-electron masses binds it by roughly 0.022 eV.", "At a charge of +1, it has 3 O at 1.88 to 1.95 Å and 1 Ge at 2.26 Å, and one Ge atom has moved 1.0 Å away from it. At a charge of +3, it has 4 O at 1.74 to 2.00 Å, and one Ge atom has moved 1.3 Å away from it. At a charge of +5, it has 6 O at 1.76 to 1.93 Å, and one Ge atom has moved 2.6 Å away from it.", "At a charge of +1 the defect can capture a hole from the valence-band top, which frees 2.92 eV. The atoms then move, by 3.1 amu^½ Å in mass-weighted distance, and give 1.32 eV to phonons, so the emission peaks at 1.59 eV. Of that relaxation, 0.38 eV is the correction for the cell's size, mostly for the ions' polarisation beyond it. The motion and its forces are only those within the cell. By the forces that set off that motion, the phonons' mean energy is 59 meV, and so the Huang–Rhys factor is 22. That makes the band 0.66 eV wide at half its height in the cold, and 0.73 eV at 300 K. The two states' parabolas cross 0.48 eV up, which is the classical barrier to capture without light. Any error in HSE06's gap passes into these energies. This capture is at the level (+2/+1), 2.92 eV above the valence-band top and 0.84 eV below the conduction-band bottom. That isn't among the levels above, since the state at a charge of +2 misses being stable by 0.07 eV where it comes nearest. In that state, with one unpaired electron and 39% of the atoms' spin on one As, it has 3 O at 1.80 to 1.85 Å, and one Ge atom has moved 1.2 Å away from it. Stiff modes rule the phonons' mean energy, so the Huang–Rhys factor is a lower bound. In our tests of an earlier version of this method in GaN, emission peaks were 0.15 to 0.9 eV too low, or 4 to 26% of its gap.", "At a charge of +5 at least one starting structure didn't settle, or moved atoms too far out for this cell, and is left out. At a charge of +5 the correction for the cell's size is 3.9 eV. It takes the charge as a point, and hasn't been tested here at so high a charge, so what rests on that state is less sure than usual.", "With the Fermi level at the valence-band top, the formation energy is 13.98 eV at a charge of −1. By these runs that charge is never stable, and in a larger cell the defect may not keep it.", "With the Fermi level less than 0.85 eV above the valence-band top its energy is below zero, so it would form until it had pushed the Fermi level back.", "The size correction reaches 3.9 eV in the first supercell, so the energy at a charge of +5, +4 and +3 is less sure. HSE06 often makes so wide a gap too narrow, by a few tenths of an eV or, in the widest, by over 2 eV, so levels may lie further from one edge or both than is given, and one just inside the true gap may be missed. The edges' error also passes into the formation energies of charged states, and of those with a shallow or localised carrier.", "The chemical potentials rest on energies at 0 K in r²SCAN, by our DFT code, of the elements, the host and any competing phases, each relaxed within its symmetry and searched for lower magnetic states in small cells. Those phases were picked from lists of known and predicted crystals by earlier calculations and learned potentials' estimates, so one may have been missed. Unmeasured cells that seem to be only the host with a little of the guest weren't counted."], "on HSE06": ["Our DFT code then relaxed the perfect cell and eight of the defect's structures in HSE06, on the same lattice. The perfect cell's atoms moved by up to 0.01 Å, which gained 0.04 eV, and the defect's structures were given the same moves beforehand. The valence-band top and the gap of 3.78 eV are HSE06's by our DFT code for the crystal's own cell, whose atoms were relaxed likewise, but on a k-mesh and with its symmetry kept. That widened the gap by 0.02 eV.", "At each structure's end our DFT code searched for a lower electronic state, with the net spin free. The atoms were held in that search, so it can miss a state that is lower only once they have moved. For the states that count it found none more than 0.03 eV lower.", "With r²SCAN, VASP also relaxed the states that are stable or nearly so in a larger supercell, of 234 atoms whose images lie 13.5 Å apart, and corrected them likewise. That changed their energies by +0.11 eV at +5, +0.22 eV at +4, −0.13 eV at +3, −0.26 eV at +2 and −0.31 eV at +1. HSE06 wasn't run in that cell, and its energies at those charges are given the same changes. A still larger cell might move a level by up to as much again, either way. Any other charge takes the change of the nearest one that was repeated.", "As the Fermi level rises through the gap, the defect's charge goes from +5 to +3, then +1, then 0. (+5/+3) lies 1.81 eV above the valence-band top and 1.97 eV below the conduction-band bottom. It takes more than one electron at once (negative U), and there the charge +4 lies 0.99 eV higher. (+3/+1) lies 3.08 eV above the valence-band top and 0.70 eV below the conduction-band bottom. It takes more than one electron at once (negative U), and there the charge +2 lies 0.14 eV higher. (+1/0) is shallow: no deeper state of its electron was found, and a hydrogen-like model with a calculated band mass of 0.27 free-electron masses binds it by roughly 0.022 eV. No negative state was found to be stable in the gap.", "Counting from the valence-band top, the study from r²SCAN's energies, in HSE06's gap of 3.76 eV on r²SCAN's structure, has (+5/+3) at 1.72 eV; (+3/+1) at 2.99 eV; (+1/0) shallow, about 0.022 eV from the conduction-band bottom by a hydrogen-like model.", "At a charge of +1, it has 3 O at 1.88 to 1.94 Å and 1 Ge at 2.25 Å, and one Ge atom has moved 1.0 Å away from it. At a charge of +3, it has 4 O at 1.73 to 1.98 Å, and one Ge atom has moved 1.3 Å away from it. At a charge of +5, it has 6 O at 1.76 to 1.93 Å, and one Ge atom has moved 2.6 Å away from it.", "The defect's own relaxation in HSE06 gained 0.13 eV at +5, 0.09 eV at +4, 0.06 eV at +3, 0.04 eV at +2, 0.04 eV at +1, 0.08 eV at 0 and 0.12 eV at −1.", "The following capture's numbers are only for information, and aren't settled, since one of its two states isn't counted as stable. At a charge of +1 the defect can capture a hole from the valence-band top, which frees 2.94 eV. The atoms then move, by 3.2 amu^½ Å in mass-weighted distance, and give 1.46 eV to phonons, so the emission peaks at 1.48 eV. Of that relaxation, 0.40 eV is the correction for the cell's size, mostly for the ions' polarisation beyond it. The motion and its forces are only those within the cell. By the forces that set off that motion, the phonons' mean energy is 61 meV, and so the Huang–Rhys factor is 24. That makes the band 0.70 eV wide at half its height in the cold, and 0.77 eV at 300 K. The two states' parabolas cross 0.37 eV up, which is the classical barrier to capture without light. Any error in HSE06's gap passes into these energies. This capture is at the level (+2/+1), 2.94 eV above the valence-band top and 0.84 eV below the conduction-band bottom. That isn't among the levels above, since the state at a charge of +2 misses being stable by 0.14 eV where it comes nearest. In that state, with one unpaired electron and 40% of the atoms' spin on one As, it has 3 O at 1.80 to 1.85 Å, and one Ge atom has moved 1.2 Å away from it.", "At a charge of +5 at least one starting structure didn't settle, or moved atoms too far out for this cell, and is left out. At a charge of +5 the correction for the cell's size is 2.6 eV. It takes the charge as a point, and hasn't been tested here at so high a charge, so what rests on that state is less sure than usual.", "These further numbers aren't settled. Another state at a charge of 0 isn't counted, since some of the charge is in a band. If it is counted, then by HSE06's own states, at +5, +4, +3, +2, +1, 0 and −1, (+1/0) lies 0.90 eV inside the conduction band. The energy of so spread an electron depends on the cell. At its one k-point, the perfect crystal's lowest empty level lies 1.06 eV above the conduction-band bottom, and the electron gains up to 0.15 eV by exchange with itself.", "A shallow level's depth isn't the hybrid's own, since the model takes the mass and permittivity that the study in r²SCAN used. HSE06 often makes so wide a gap too narrow, by a few tenths of an eV or, in the widest, by over 2 eV, so levels may lie further from one edge or both than is given, and one just inside the true gap may be missed."], "on DD-RSH-CAM": ["Our DFT code then relaxed the perfect cell and eight of the defect's structures in DD-RSH-CAM, on the same lattice. The perfect cell's atoms moved by up to 0.01 Å, which gained 0.12 eV, and the defect's structures were given the same moves beforehand. The valence-band top and the gap of 5.19 eV are DD-RSH-CAM's by our DFT code for the crystal's own cell, whose atoms were relaxed likewise, but on a k-mesh and with its symmetry kept. That widened the gap by 0.04 eV. DD-RSH-CAM's share of exact exchange falls from 100% at short range to 25% at long range, which is the inverse of the crystal's electronic permittivity, and is half way between at 0.3 Å.", "At each structure's end our DFT code searched for a lower electronic state, with the net spin free. The atoms were held in that search, so it can miss a state that is lower only once they have moved. For the states that count it found none more than 0.03 eV lower.", "With r²SCAN, VASP also relaxed the states that are stable or nearly so in a larger supercell, of 234 atoms whose images lie 13.5 Å apart, and corrected them likewise. That changed their energies by +0.11 eV at +5, +0.22 eV at +4, −0.13 eV at +3, −0.26 eV at +2 and −0.31 eV at +1. DD-RSH-CAM wasn't run in that cell, and its energies at those charges are given the same changes. A still larger cell might move a level by up to as much again, either way. Any other charge takes the change of the nearest one that was repeated.", "As the Fermi level rises through the gap, the defect's charge goes from +5 to +3, then +1, then 0. (+5/+3) lies 2.79 eV above the valence-band top and 2.40 eV below the conduction-band bottom. It takes more than one electron at once (negative U), and there the charge +4 lies 1.17 eV higher. (+3/+1) lies 4.25 eV above the valence-band top and 0.95 eV below the conduction-band bottom. It takes more than one electron at once (negative U), and there the charge +2 lies 0.10 eV higher. (+1/0) is shallow: no deeper state of its electron was found, and a hydrogen-like model with a calculated band mass of 0.27 free-electron masses binds it by roughly 0.022 eV. No negative state was found to be stable in the gap (though the crossing (+1/−1) lies only 0.19 eV inside the conduction band).", "Counting from the valence-band top, the study from r²SCAN's energies, in HSE06's gap of 3.8 eV, has (+5/+3) at 1.72 eV; (+3/+1) at 2.99 eV; (+1/0) shallow, about 0.022 eV from the conduction-band bottom by a hydrogen-like model. That puts (+5/+3) 2.03 eV and (+3/+1) 0.77 eV below HSE06's conduction-band bottom.", "At a charge of +1, it has 3 O at 1.86 to 1.94 Å and 1 Ge at 2.25 Å, and one Ge atom has moved 1.0 Å away from it. At a charge of +3, it has 4 O at 1.72 to 1.95 Å, and one Ge atom has moved 1.2 Å away from it. At a charge of +5, it has 6 O at 1.76 to 1.92 Å, and one Ge atom has moved 2.6 Å away from it.", "At a charge of −1 it can rearrange, but the best such structure that was found misses being stable by 0.40 eV where it comes nearest: it has 1 O at 1.74 Å, and one O atom has moved 1.0 Å away from it.", "The defect's own relaxation in DD-RSH-CAM gained 0.29 eV at +5, 0.23 eV at +4, 0.17 eV at +3, 0.12 eV at +2, 0.12 eV at +1, 0.23 eV at 0 and 0.30 eV at −1.", "The following capture's numbers are only for information, and aren't settled, since one of its two states isn't counted as stable. At a charge of +1 the defect can capture a hole from the valence-band top, which frees 4.15 eV. The atoms then move, by 3.1 amu^½ Å in mass-weighted distance, and give 1.61 eV to phonons, so the emission peaks at 2.54 eV. Of that relaxation, 0.42 eV is the correction for the cell's size, mostly for the ions' polarisation beyond it. The motion and its forces are only those within the cell. By the forces that set off that motion, the phonons' mean energy is 65 meV, and so the Huang–Rhys factor is 25. That makes the band 0.76 eV wide at half its height in the cold, and 0.83 eV at 300 K. The two states' parabolas cross 1.0 eV up, which is the classical barrier to capture without light. Any error in DD-RSH-CAM's gap passes into these energies. This capture is at the level (+2/+1), 4.15 eV above the valence-band top and 1.05 eV below the conduction-band bottom. That isn't among the levels above, since the state at a charge of +2 misses being stable by 0.10 eV where it comes nearest. In that state, with one unpaired electron and 40% of the atoms' spin on one As, it has 3 O at 1.78 to 1.84 Å, and one Ge atom has moved 1.2 Å away from it.", "At a charge of +5 at least one starting structure didn't settle, or moved atoms too far out for this cell, and is left out. At a charge of +5 the correction for the cell's size is 2.6 eV. It takes the charge as a point, and hasn't been tested here at so high a charge, so what rests on that state is less sure than usual.", "These further numbers aren't settled. Another state at a charge of 0 isn't counted, since some of the charge is in a band. If it is counted, then by DD-RSH-CAM's own states, at +5, +4, +3, +2, +1, 0 and −1, (+1/0) lies 0.67 eV inside the conduction band. The energy of so spread an electron depends on the cell. At its one k-point, the perfect crystal's lowest empty level lies 1.17 eV above the conduction-band bottom, and the electron gains up to 0.46 eV by exchange with itself.", "A shallow level's depth isn't the hybrid's own, since the model takes the mass and permittivity that the study in r²SCAN used. In our tests on oxides of Zn, Cd or main-group metals, DD-RSH-CAM's gap was usually wider than the measured one, in nine of them by 0.7 eV on average. So this gap may be too wide, and levels may lie nearer one edge or both than is given."]}, "run_times": ["HSE06 single point, with a search for lower states, in our DFT code, 2 runs (96 to 97 atoms): 311 to 504 s each on 8 vCPUs (AMD EPYC).", "HSE06 relaxation, with a search for lower states, in our DFT code, 9 runs (96 to 97 atoms): 208 to 4,722 s each on 8 vCPUs (AMD EPYC, Intel Xeon).", "HSE06 band edges of the host in our DFT code (6 atoms): 5 s on 16 vCPUs (AMD EPYC).", "HSE06 relaxation of the host's own cell in our DFT code (6 atoms): 18 s on 8 vCPUs (AMD EPYC).", "HSE06 band edges of the host in our DFT code (6 atoms): 11 s on 8 vCPUs (AMD EPYC).", "DD-RSH-CAM single point, with a search for lower states, in our DFT code, 2 runs (96 to 97 atoms): 430 to 1,859 s each on 8 vCPUs (AMD EPYC, Intel Xeon).", "DD-RSH-CAM relaxation, with a search for lower states, in our DFT code, 9 runs (96 to 97 atoms): 293 to 8,364 s each on 8 vCPUs (AMD EPYC, Intel Xeon).", "DD-RSH-CAM band edges of the host in our DFT code (6 atoms): 8 s on 16 vCPUs (AMD EPYC).", "DD-RSH-CAM relaxation of the host's own cell in our DFT code (6 atoms): 23 s on 8 vCPUs (AMD EPYC).", "DD-RSH-CAM band edges of the host in our DFT code (6 atoms): 26 s on 8 vCPUs (AMD EPYC).", "HSE06 single point of a reference in our DFT code (2 atoms): 57 s on 8 vCPUs (AMD EPYC).", "r²SCAN single point, with a search for lower states, in our DFT code, 4 runs (96 to 97 atoms): 49 to 175 s each on 8 vCPUs (AMD EPYC, Intel Xeon).", "r²SCAN single point of a reference in our DFT code (2 atoms): 6 s on 8 vCPUs (AMD EPYC).", "G₀W₀ of the host in our DFT code (6 atoms): 15 s on 16 vCPUs (Intel Xeon).", "G₀W₀ of a doped supercell in our DFT code, 2 runs (97 atoms): 99 to 105 s each on 16 vCPUs (Intel Xeon)."]}